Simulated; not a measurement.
{"formula": "Ca2U2O7", "space_group": "P-1", "property": "magnetic ground state among collinear orders", "method": {"name": "r²SCAN+U (U = 1 eV on uranium)", "program": "dft", "known_error": "On oxides and halides of Ce and uranium we have tested it on only two measured magnets, which are too few to give its error."}, "notes": ["The moments are spins alone, and a site's is that within a sphere whose radius is about 0.4 of its atom's shortest bond.", "A label such as U1 counts that element's sites, in the structure's order.", "The values with spin–orbit coupling rest on a further run, with no atom moved and the spins started along c. All the others leave it out. A small change in an actinide's spin doesn't show that the coupling matters little.", "The moments on uranium are the spins alone, without the orbital moment, which opposes the spin and is usually as large or larger. The real moments on uranium, and their order, may be quite different, or they may vanish.", "In our tests on UO₂, CeO₂ and CeF₃, the gap in r²SCAN+U was about 1 to 3 eV too narrow (against the measured gaps in Chen and Kaltsoyannis, J. Phys. Chem. C 126, 11426, 2022; Lukens et al., Chemical Science, 2023; and Itoh et al., Journal of Luminescence, 2009).", "With spin–orbit coupling a gap in r²SCAN+U is usually too narrow, so it needn't be nearer the real one than the gap without."], "caution": "Some of these results are doubtful; see the notes after them.", "values": {"magnetic_order": "ferromagnetic", "kind_of_order_is_decided_in_this_method": false, "net_moment_μB_per_formula_unit": 2.0, "magnetisation_T": 0.14, "site_moments_μB": {"U1": 0.87, "U2": 0.83, "U3": 0.81, "O1": -0.04, "O2": -0.03, "O3": -0.03, "O4": -0.04, "O5": -0.04, "O6": -0.04, "O7": -0.04}, "with_spin_orbit": {"sizes_of_spin_moments_μB": {"U": 0.76}, "net_spin_moment_μB_per_formula_unit": 1.86}, "without_it_on_the_same_k_points": {"sizes_of_spin_moments_μB": {"U": 0.83}, "net_spin_moment_μB_per_formula_unit": 2.0}, "list_of_orders": [{"order": "spins opposed in none of the U1–U3 pairs at 3.76 Å, none of the U2–U3 pairs at 3.79 Å, all of the U3–U3 pairs at 3.94 Å, all of the U2–U3 pairs at 4.12 Å, all of the U1–U3 pairs at 4.14 Å and all of the U3–U3 pairs at 6.18 Å", "energy_meV_per_magnetic_atom": -0.8}, {"order": "spins opposed in none of the U1–U3 pairs at 3.76 Å, none of the U2–U3 pairs at 3.79 Å, all of the U3–U3 pairs at 3.94 Å, all of the U2–U3 pairs at 4.12 Å, all of the U1–U3 pairs at 4.14 Å and none of the U3–U3 pairs at 6.18 Å", "energy_meV_per_magnetic_atom": -0.8}, {"order": "spins opposed in none of the U1–U3 pairs at 3.76 Å, all of the U2–U3 pairs at 3.79 Å, all of the U3–U3 pairs at 3.94 Å, none of the U2–U3 pairs at 4.12 Å, all of the U1–U3 pairs at 4.14 Å and none of the U3–U3 pairs at 6.18 Å", "energy_meV_per_magnetic_atom": -0.2}, {"order": "parallel spins", "energy_meV_per_magnetic_atom": 0}, {"order": "spins opposed in all of the U1–U3 pairs at 3.76 Å, none of the U2–U3 pairs at 3.79 Å, all of the U3–U3 pairs at 3.94 Å, all of the U2–U3 pairs at 4.12 Å, none of the U1–U3 pairs at 4.14 Å and none of the U3–U3 pairs at 6.18 Å", "energy_meV_per_magnetic_atom": 0.1}]}, "structure": {"cell": {"a": 6.383, "b": 6.858, "c": 7.855, "alpha": 89.66, "beta": 72.17, "gamma": 79.62}, "sites": [["Ca", "2i", 0.469, 0.2577, 0.3802], ["Ca", "2i", 0.4931, 0.2356, 0.8769], ["U", "1a", 0, 0, 0], ["U", "1b", 0, 0, 0.5], ["U", "2i", 0.013, 0.5276, 0.2461], ["O", "2i", 0.0647, 0.3016, 0.0244], ["O", "2i", 0.067, 0.3054, 0.4456], ["O", "2i", 0.0713, 0.8663, 0.2298], ["O", "2i", 0.3153, 0.4459, 0.6714], ["O", "2i", 0.3323, 0.9223, 0.4464], ["O", "2i", 0.3407, 0.4795, 0.1682], ["O", "2i", 0.3466, 0.9288, 0.8889]], "relaxed_in": "r²SCAN+U (U = 1 eV on uranium)", "starting_structure": "a guess, made by putting other elements into another crystal's structure, and relaxing or resizing it with learned potentials"}, "ground_state": {"method": "r²SCAN+U", "program": "dft", "energy_above_hull_meV_per_atom": 0}, "notes_on_the_results": {"notes": ["By their coarse meshes of k-points, the list's energies can be several meV off.", "The lowest orders that were compared lie within 1 meV per magnetic atom of each other, so in this method the crystal would order only below about 10 K, if at all, unless other pairs of spins couple more strongly.", "The magnetic order is undecided, since the lowest states are too close to rank with confidence. One of them has opposed spins and no net moment, and the values are for another.", "No state is clearly lower than this one, of those found from 20 collinear starts. The list's distances and energies, per U, are from rougher runs with fewer k-points, on the structure relaxed from parallel spins. With the full k-points, and relaxed only where that promised a gain, the best other state lies 0.8 meV per U lower. That is so slight that parallel spins are shown by convention. The gap depends on the order: in r²SCAN+U and on the same k-points, another state, with opposed spins and no net moment, has a gap that is 0.19 eV wider. The list leaves out further states, from −0.1 up.", "The electrons with a U may settle in several states, and this is the lowest that a search found in this cell."]}}